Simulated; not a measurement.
{"formula": "KHgCoCl5", "space_group": "C2/c", "property": "electric field gradients and quadrupole couplings", "method": {"name": "r²SCAN+U+rVV10 (U = 2.3 eV on Co)", "program": "dft", "known_error": "These runs use the DFT code's usual PAW data, as the ground state did."}, "notes": ["The gradients are for atoms at rest. Vzz is the tensor's principal value of largest size. A coupling is the size of eQVzz/h, for the isotope's tabulated quadrupole moment Q (Stone, IAEA, INDC(NDS)-0833, 2021). A site's number counts its element's sites in the structure's order.", "Spin–orbit coupling is left out, which can move the gradients at and beside Hg. In our tests it moved some heavy elements' by next to nothing, and Bi's in Bi₂Se₃ by over half.", "We haven't compared a gradient at Hg with measurement, so the known error doesn't cover it.", "The gradients are those of the magnetic state, whose order, uneven filling of the orbitals or slight distortion can give a site a gradient or an asymmetry that the structure's symmetry forbids. Where it makes a site's atoms differ, the largest is given. An NQR line leaves out the hyperfine field of that order, which would split it.", "The remaining notes are on the crystal's structure and ground state.", "In our tests on five chlorides and bromides, the gap in r²SCAN with a U was up to 1.5 eV too narrow.", "r²SCAN+U+rVV10 can choose the wrong magnetic order, or give one to a crystal that really has none."], "caution": "Some of these results are doubtful; see the notes after them.", "structure": {"cell": {"a": 8.693, "b": 11.793, "c": 8.97, "beta": 111.66}, "sites": [["K", "4e", 0, 0.3564, 0.25], ["Hg", "4a", 0, 0, 0], ["Co", "4e", 0, 0.6832, 0.25], ["Cl", "4e", 0, 0.0917, 0.25], ["Cl", "8f", 0.1291, 0.2091, 0.622], ["Cl", "8f", 0.1746, 0.4276, 0.9502]], "relaxed_in": "r²SCAN+U+rVV10 (U = 2.3 eV on Co)", "starting_structure": "a calculated one from the Alexandria database"}, "values": {"sites": {"K": {"Vzz_1e21_V_per_m2": 1.51, "asymmetry": 0.24, "isotope": "39K", "quadrupole_coupling_size_MHz": 2.2, "highest_NQR_line_MHz": 1.11}, "Hg": {"Vzz_1e21_V_per_m2": -22.2, "asymmetry": 0.27, "Vzz_axis": "towards a neighbouring Cl", "isotope": "201Hg", "quadrupole_coupling_size_MHz": 208, "highest_NQR_line_MHz": 105}, "Co": {"Vzz_1e21_V_per_m2": -1.79, "asymmetry": 0.83, "isotope": "59Co", "quadrupole_coupling_size_MHz": 18.1, "highest_NQR_line_MHz": 3.6}, "Cl1": {"Vzz_1e21_V_per_m2": 17.1, "asymmetry": 0.73, "isotope": "35Cl", "quadrupole_coupling_size_MHz": 33.7, "highest_NQR_line_MHz": 18.3}, "Cl2": {"Vzz_1e21_V_per_m2": 8.98, "asymmetry": 0.7, "isotope": "35Cl", "quadrupole_coupling_size_MHz": 17.7, "highest_NQR_line_MHz": 9.57}, "Cl3": {"Vzz_1e21_V_per_m2": 9.37, "asymmetry": 0.48, "isotope": "35Cl", "quadrupole_coupling_size_MHz": 18.5, "highest_NQR_line_MHz": 9.6}}}, "ground_state": {"method": "r²SCAN+U+rVV10", "program": "dft", "energy_above_hull_meV_per_atom": 41, "magnetic_order": "antiferromagnetic"}, "notes_on_the_results": {"notes": ["Where the asymmetry is near 1, Vzz's sign and axis say little.", "The remaining notes are on the crystal's structure and ground state.", "The electrons with a U may settle in several states, and this is the lowest that a search found in this cell."]}, "run_times": {"this_property": ["r²SCAN+U+rVV10 single point with electric field gradients (32 atoms, 48 k-points, spin-polarised): 60 s on 16 vCPUs (Intel Xeon)."]}}